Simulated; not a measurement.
{"step": "Al(acac)Cl2* → Al(acac)Cl* + Cl*", "abbreviations": {"acac": "acetylacetonate, C5H7O2"}, "face": "NiAl(110)", "about": "Part of a network of reactions for the thermal atomic layer deposition of NiAl on itself. The slab was cut from the crystal at rev-vdW-DF2's lattice (a = 2.881 Å), and is 6.2 Å thick, with its lowest 50% of atoms held and Al and Ni outermost. In rev-vdW-DF2 it had the lowest surface energy of 8 endings of 5 low-index faces that aren't polar, each in its smallest cell, at chemical potentials midway between those of the film's equilibria with its two neighbouring solids. In rev-vdW-DF2's tests of this slab with Cl, CO and an adatom, a finer k-mesh than the energies' moved an energy of adsorption by up to 0.02 eV (1.2%), a wider cell (where the site was the same) by 0.01 eV (1.1%), and more held layers by 0.04 eV (2.9%), where the percentages are of those energies' mean size.", "method": "Plane-wave PAW DFT in our DFT code. rev-vdW-DF2 made the structures and vibrations, from starts that learned potentials proposed, and r²SCAN+rVV10, optB88-vdW and RPBE are single points on those structures. optB88-vdW is close kin to rev-vdW-DF2, so their agreement shows little, and RPBE has no dispersion, so it binds large fragments too weakly. A star marks what is adsorbed. Each fragment is alone in its cell on a clean face, where a film that grows is crowded and rough. Energies are electronic, with no zero-point energy unless they say so. The slab is Al56Ni56, with its lowest 56 atoms held, in a cell of 1.64 nm² by 25 Å, with a dipole correction. Its k-mesh is 2×2 shifted for structures and 3×3 for energies, which are extrapolated from a Gaussian smearing of 0.2 eV. Each energy had a search for lower electronic states. rev-vdW-DF2's also tested for a magnet, and the other methods have spin only where it found one. Wavenumbers are with the slab held still, so by the reduced mass the stretch of a bond to one of its atoms is too low, by up to about half where that atom is much the lighter. Reactants and products are each at their lowest found, and apart, from runs that aren't among those timed here. Free molecules and solids were relaxed in rev-vdW-DF2 too, in cells and meshes of their own, and each method has one cutoff for them and the slab. Atoms count as bonded within 1.22 times the sum of their covalent radii plus 0.1 Å, and hollows of different stacking aren't told apart.", "search": "The learned potential PET-MAD began 18 scans and 40 guesses with the bonds half made, and refined the lowest, which it also tried at 24 other places. Another learned potential climbed from 32 copies of the lowest tops. DFT tried 3 of the lowest paths, and a lower one may exist. Moves between sites and conformers are taken to be faster than the step. One calculator jumped between all these structures, which is the likely cause of any warning on its trajectory's energy.", "known_errors": ["Against 15 barriers of small molecules on Ru, Rh, Ir and NiAl, derived from measurements (three are those of functionals that match molecular beams, one of them RPBE), the mean absolute error was 0.41 eV (46% of the mean size) in rev-vdW-DF2, 0.50 (55%) in r²SCAN+rVV10, 0.35 (39%) in optB88-vdW and 0.16 (18%) in RPBE. On average rev-vdW-DF2 put the 7 from the gas 0.56 eV (77%) too low, the 5 splittings on the surface 0.29 eV (31%) too low and the 3 recombinations 0.28 eV (22%) too high. In rev-vdW-DF2, 29 differences between them of over 0.2 eV (0.87 on average) were 58% off, and 86% had the right sign. So rev-vdW-DF2 missed our pass mark (0.2 eV and 25%, with differences under 50% off and 85% right in sign). RPBE met it. Trends between faces are barely tested. No measured case had a halogen, a precursor or a large ligand, or was on Mo or a silicide.", "In all 26 whole reactions that were checked against tabulated enthalpies (of metal halides, carbonyls and RuO₄), all four methods put the way from the gaseous precursor to the film too far uphill, by a mean 1.6 to 1.9 eV a molecule (47% to 57% of the mean size). Their spread doesn't show this error, and how it's shared among the steps is unknown.", "A random 162 steps were searched again on PET-MAD alone, about three times as hard and from another seed. In rev-vdW-DF2 its top was over 0.1 eV lower (about 14% of a typical barrier) in 24, and that much higher in 11. Only 10 of the lower ones were converged saddles that lead to the products, and those were at most 0.5 eV lower.", "As a test of the program alone, VASP made r²SCAN+rVV10 single points on the same structures for 1099 steps of smaller fragments without spin. Its barriers differed from our DFT code's by a mean 0.004 eV (0.6% of their mean size), and by at most 0.03."], "outcome": "The top is a saddle that was converged on DFT's forces, with a negative curvature along its mode. DFT relaxations from its two sides gave the structures before and after it. Those could stop at 0.05 eV/Å, so either may be a shelf and no true minimum.", "top_above_the_reactants_eV": {"rev-vdW-DF2": 0.03, "r²SCAN+rVV10": 0.03, "optB88-vdW": 0.01, "RPBE": -0.01, "range": "0.04 eV, of values near zero (0.02 eV without RPBE)"}, "top_above_the_free_molecule_eV": {"rev-vdW-DF2": -1.01, "r²SCAN+rVV10": -1.11, "optB88-vdW": -1.12, "RPBE": 0.41, "range": "1.53 eV, 168% of their mean size (0.11 eV without RPBE)", "signs": "differ, but only by RPBE's"}, "reaction_energy_eV": {"rev-vdW-DF2": -0.1, "r²SCAN+rVV10": -0.2, "optB88-vdW": -0.07, "RPBE": -0.08, "range": "0.13 eV, 116% of their mean size (0.13 eV without RPBE)", "signs": "agree"}, "rates": {"about": "By transition-state theory, at kT/h over the highest in free energy of the top and the two sides, with no tunnelling, diffusion or count of equivalent paths. Where two fragments meet, a constant is per site, and is to be multiplied by both coverages. The adsorbate's atoms vibrate harmonically on a rigid slab, with imaginary modes and those under 50 cm⁻¹ raised to that, which understates the entropy of what is loosely bound.", "°C": [200, 300, 400], "forward": {"rev-vdW-DF2_zero_point_change_to_the_top_eV": -0.01, "rev-vdW-DF2_prefactor_over_the_top_at_300_°C_per_s": "6.2e+12", "log10_rate_constant_per_s": {"rev-vdW-DF2": [12.5, 12.6, 12.6], "r²SCAN+rVV10": [12.6, 12.6, 12.7], "optB88-vdW": [12.8, 12.8, 12.8], "RPBE": [13.0, 13.0, 12.9], "range": [0.5, 0.4, 0.3], "range_without_RPBE": [0.3, 0.2, 0.2]}}, "backward": {"rev-vdW-DF2_zero_point_change_to_the_top_eV": -0.01, "rev-vdW-DF2_prefactor_over_the_top_at_300_°C_per_s": "1.7e+12", "log10_rate_constant_per_s": {"rev-vdW-DF2": [10.9, 11.1, 11.3], "r²SCAN+rVV10": [9.8, 10.2, 10.5], "optB88-vdW": [11.5, 11.7, 11.8], "RPBE": [11.5, 11.6, 11.7], "range": [1.7, 1.5, 1.3], "range_without_RPBE": [1.7, 1.5, 1.3]}}, "from_the_gas": {"about": "Of an ideal gas that is trapped at every collision, and then either leaves or takes this step, on 15 sites a nm².", "collisions_per_site_and_s_at_10_Pa": [5800.0, 5200.0, 4800.0], "log10_chance_per_collision": {"rev-vdW-DF2": [0.0, 0.0, 0.0], "r²SCAN+rVV10": [0.0, 0.0, 0.0], "optB88-vdW": [0.0, 0.0, 0.0], "RPBE": [-9.9, -9.0, -8.3], "range": [9.9, 9.0, 8.3], "range_without_RPBE": [0.0, 0.0, 0.0]}}}, "in_rev-vdW-DF2": {"apart": {"Al(acac)Cl2*": "Al to 2 Al and 1 Ni; O to 1 Al; Cl to 1 Al (×2)", "Al(acac)Cl*": "Al to 1 Al and 1 Ni", "Cl*": "Cl to 1 Al and 2 Ni"}, "along_the_path": {"before": {"eV_against_the_top_on_the_structures_mesh": -0.02, "parting_Al1–Cl16_Å": 2.6, "bonded": "Al to 1 Al and 1 Ni; O to 1 Al; Cl to 1 Al"}, "top": {"eV_against_the_top_on_the_structures_mesh": 0.0, "parting_Al1–Cl16_Å": 3.13, "bonded": "Al to 1 Al and 1 Ni; O to 1 Al; Cl to 1 Al"}, "after": {"eV_against_the_top_on_the_structures_mesh": -0.19, "parting_Al1–Cl16_Å": 3.88, "bonded": "Al to 1 Al and 1 Ni; Cl to 1 Al and 2 Ni; Cl to 1 Al"}}, "at_the_top": {"bonds_to_the_slab_Å": {"Al1–Ni(s)": [2.33], "Al1–Al(s)": [2.97], "O7–Al(s)": [2.05], "Cl16–Al(s)": [2.23]}, "own_bonds_Å": {"C2–C6": 1.48, "Al1–O7": 1.93, "C6–O7": 1.33, "C6–C8": 1.38, "C8–C10": 1.41, "C10–C11": 1.49, "Al1–O15": 1.84, "C10–O15": 1.28, "Al1–Cl17": 2.15}, "bader_charge_e": -0.38, "bader_charges_e": {"Al1": 2.24, "C2": 0.01, "C6": 0.63, "O7": -1.41, "C8": -0.02, "C10": 0.77, "C11": 0.02, "O15": -1.3, "Cl16": -0.79, "Cl17": -0.82}, "work_function_eV": {"clean": 4.87, "with_it": 4.33}, "d_band_centre_of_the_bonded_atoms_when_clean_eV": -1.54, "largest_move_of_a_slab_atom_Å": 0.16, "wavenumbers_cm-1": "16i 9 38 48 58 65 81 92 97 120 138 146 196 205 231 260 273 304 373 419 461 482 518 573 630 675 792 926 937 995 1001 1010 1014 1166 1266 1326 1342 1350 1394 1403 1418 1429 1485 1558 2819 2937 2968 3008 3052 3062 3121", "structure_Å": "Al1 0.00 0.00 2.10; C2 -3.71 1.57 3.32; H3 -4.02 2.23 4.14; H4 -4.12 0.56 3.47; H5 -4.13 1.93 2.36; C6 -2.23 1.49 3.19; O7 -1.77 0.76 2.18; C8 -1.37 2.18 4.03; H9 -1.81 2.82 4.80; C10 0.04 2.17 3.90; C11 0.88 3.15 4.64; H12 0.33 3.67 5.43; H13 1.25 3.90 3.92; H14 1.77 2.65 5.06; O15 0.67 1.36 3.13; Cl16 3.03 -0.71 2.35; Cl17 -0.26 -1.73 3.36; Al(s) -2.06 0.89 0.15; Ni(s) 0.30 0.03 -0.21; Al(s) 2.66 -0.79 0.16"}}, "notes": ["Whatever has over nine atoms other than H is in a wider cell than the rest. Each energy is taken against its own cell's clean slab.", "In RPBE the reactant lies above the free molecule at this structure, so that method's rates here mean little.", "No barrier was sought between the gas and its adsorbed state."], "run_times": ["a search for a fragment's poses with the learned potential PET-MAD (129 atoms): 1,115 s on 16 vCPUs (AMD EPYC).", "a search for a step's saddles with the learned potential PET-MAD (129 atoms): 2,474 s on 16 vCPUs (AMD EPYC).", "rev-vdW-DF2 search for a saddle and its ends in our DFT code, with the learned potential PET-MAD choosing the steps, 2 runs (129 atoms): 906 to 5,175 s each on 16 vCPUs (AMD EPYC).", "rev-vdW-DF2 relaxation of a slab in our DFT code (112 atoms): 39 s on 16 vCPUs (AMD EPYC).", "rev-vdW-DF2 single point on a slab in our DFT code, with a search for lower electronic states, 3 runs (112 to 129 atoms): 30 to 397 s each on 16 vCPUs (AMD EPYC).", "r²SCAN+rVV10 single point on a slab in our DFT code, with a search for lower electronic states, 2 runs (112 to 129 atoms): 181 to 367 s each on 16 vCPUs (AMD EPYC).", "optB88-vdW single point on a slab in our DFT code, with a search for lower electronic states, 2 runs (112 to 129 atoms): 49 to 160 s each on 16 vCPUs (AMD EPYC).", "RPBE single point on a slab in our DFT code, with a search for lower electronic states, 2 runs (112 to 129 atoms): 39 to 59 s each on 16 vCPUs (AMD EPYC).", "searches for saddles and their ends with a learned potential, and not DFT (129 atoms): 25 s on one shared H100.", "rev-vdW-DF2 force constants of an adsorbate by finite differences in our DFT code, 3 runs (129 atoms): 918 to 1,402 s each on 16 vCPUs (AMD EPYC)."]}